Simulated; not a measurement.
{"formula": "Mg2Cd2Te3Se", "space_group": "C2", "property": "Seebeck coefficient against doping and temperature", "of": {"carriers": "electrons"}, "method": {"name": "Boltzmann equation at a constant relaxation time, on r²SCAN's bands with spin–orbit coupling and without rVV10", "program": "The DFT code and BoltzTraP2 26.3.1"}, "notes": ["BoltzTraP2 interpolated the bands from 248 k-points that symmetry leaves distinct, and misses further points near the edges by about 1 meV.", "Each mass is that of one parabolic band with as many electrons and the same conductivity or Seebeck coefficient.", "The values without an axis are for grains of all orientations side by side. In so low a symmetry the axes are the conductivity's principal ones, which are found anew at each doping and temperature.", "While one sign of carrier conducts, the coefficient depends on how the relaxation time changes with energy, and not on its length. The second set of values has scattering in proportion to the density of states, which in doped crystals missed measurements by more, nearly always falling short, and sometimes had the wrong sign.", "The highest power factor is sought among the dopings of 10¹⁷ to 10²¹ per cm³ that give the coefficient the carriers' own sign, and leave the Fermi level within 0.5 eV of the gap.", "Doping only moves the Fermi level in the static crystal's bands, which is crude at 10²¹ per cm³. Phonon drag and polarons are left out, and whether the crystal can be so doped or so heated isn't calculated.", "The remaining notes are on the crystal's structure and ground state.", "The gap in r²SCAN+rVV10 is typically 20 to 30% too narrow, by our tests.", "With spin–orbit coupling a gap in r²SCAN+rVV10 is usually too narrow, so it needn't be nearer the real one than the gap without."], "caution": "Some of these results are doubtful; see the notes after them.", "values": {"net_doping_per_cm3": [1e+18, 1e+19, 1e+20, 1e+21], "seebeck_coefficient_microvolt_per_K": {"300 K": [-267, -102, -27, null], "600 K": [-358, -174, -55, null], "900 K": [-414, -224, -83, null]}, "seebeck_coefficient_with_scattering_by_density_of_states_microvolt_per_K": {"300 K": [-216, -66, -7, null], "600 K": [-302, -123, -17, null], "900 K": [-353, -165, -28, null]}, "seebeck_coefficient_by_axis_microvolt_per_K": {"best conducting": {"300 K": [-266, -102, -28, null], "600 K": [-357, -173, -56, null], "900 K": [-415, -225, -85, null]}, "second": {"300 K": [-267, -103, -27, null], "600 K": [-358, -174, -54, null], "900 K": [-413, -223, -84, null]}, "third": {"300 K": [-267, -103, -27, null], "600 K": [-358, -174, -54, null], "900 K": [-415, -225, -81, null]}}, "conductivity_over_relaxation_time_1e18_per_ohm_m_s": {"300 K": [0.16, 1.5, 11, null], "600 K": [0.15, 1.4, 11, null], "900 K": [0.14, 1.3, 10, null]}, "conductivity_over_relaxation_time_by_axis_1e18_per_ohm_m_s": {"best conducting": {"300 K": [0.16, 1.5, 11, null], "600 K": [0.15, 1.4, 11, null], "900 K": [0.14, 1.3, 11, null]}, "second": {"300 K": [0.16, 1.5, 11, null], "600 K": [0.15, 1.4, 11, null], "900 K": [0.14, 1.3, 10, null]}, "third": {"300 K": [0.15, 1.5, 11, null], "600 K": [0.14, 1.4, 11, null], "900 K": [0.13, 1.3, 10, null]}}, "fermi_level_above_the_conduction_band_bottom_eV": {"300 K": [-0.01, 0.09, 0.38, null], "600 K": [-0.08, 0.06, 0.37, null], "900 K": [-0.18, 0.02, 0.35, null]}, "conductivity_mass_in_electron_masses": {"300 K": [0.18, 0.19, 0.26, null], "600 K": [0.19, 0.2, 0.26, null], "900 K": [0.21, 0.21, 0.27, null]}, "seebeck_mass_in_electron_masses": {"300 K": [0.17, 0.17, 0.2, null], "600 K": [0.17, 0.18, 0.2, null], "900 K": [0.18, 0.18, 0.21, null]}, "highest_power_factor_over_relaxation_time_1e10_W_per_m_K2_s": {"300 K": 1.6, "600 K": 4.4, "900 K": 7.9}, "doping_at_that_power_factor_per_cm3": {"300 K": 6e+18, "600 K": 2e+19, "900 K": 3e+19}, "seebeck_coefficient_at_that_power_factor_microvolt_per_K": {"300 K": -135, "600 K": -135, "900 K": -138}, "gap_of_these_bands_eV": 1.81}, "structure": {"cell": {"a": 14.217, "b": 6.359, "c": 6.354, "beta": 116.51}, "sites": [["Mg", "4c", 0.1182, 0, 0.3837], ["Cd", "4c", 0.1219, 0.5252, 0.8632], ["Te", "2a", 0, 0.2572, 0], ["Te", "4c", 0.2498, 0.2652, 0.7406], ["Se", "2b", 0, 0.77, 0.5]], "relaxed_in": "r²SCAN+rVV10", "starting_structure": "a calculated one from the Open Quantum Materials Database"}, "ground_state": {"method": "r²SCAN+rVV10", "program": "dft", "energy_above_hull_meV_per_atom": 42, "magnetic_order": "none"}, "notes_on_the_results": {"notes": ["The bands have a gap of 1.81 eV, against a gap of 2.02 eV without spin–orbit coupling.", "Within 0.3 eV of their bottom, the conduction bands have minima at Γ (one valley).", "A null Seebeck coefficient at one doping is where the Fermi level would lie over 0.5 eV beyond the gap, which wasn't calculated."], "on_the_method": {"known_error": "In our only tests with gaps over 1 eV in r²SCAN, on three oxides and TiCoSb, whose gaps reach 2.2 eV, it fell short of all 14 measured coefficients, typically by a third."}}, "run_times": {"this_property": ["r²SCAN single point, 2 runs (8 atoms): 16 s (32 k-points) and 25 s (147 k-points) on 4 vCPUs (Intel Xeon).", "r²SCAN single point with band energies, 2 runs (8 atoms, 32 k-points): 8 s (bands at 5 k-points) and 28 s (bands at 85 k-points) on 4 vCPUs (Intel Xeon 6975P-C).", "r²SCAN+SOC single point with band energies, 2 runs (8 atoms, 32 k-points): 13 s (bands at 6 k-points) and 51 s (bands at 44 k-points) on 16 vCPUs (Intel Xeon).", "r²SCAN+SOC single point with band energies (8 atoms, 32 k-points, bands at 126 k-points): 4 s on one H100 GPU.", "r²SCAN+SOC single point with band energies (8 atoms, 32 k-points, bands at 92 k-points): 2.5 min on 4 vCPUs (Intel Xeon 6975P-C).", "BoltzTraP2, band interpolation and Boltzmann transport (8 atoms, 12 bands, 248 irreducible k-points): 13 s on 4 vCPUs (AMD EPYC).", "BoltzTraP2, band interpolation and search for valleys (8 atoms, 12 bands, 248 irreducible k-points): 16 s on 4 vCPUs (Intel Xeon).", "Together these used 34 vCPU-minutes and 4 s of an H100."]}}